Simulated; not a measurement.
{"compound": "Fe(C13H12O)", "formula": "C13H12FeO", "g_per_mol": 240.1, "ligands_with_charges_guessed_from_their_bond_lengths": {"C13H12O": "[O-]C(CC[c-]1cccc1)=C1C=CC=C1, bound by 10 C"}, "crystal": "The start is a measured structure (at 150 K, Štěpnička and Císařová, 2008, doi:10.1107/S1600536808022927; COD 2218978). As it's used here, it's in P2_1/c and is made of molecules, with 4 C13H12FeO in a primitive cell.", "method": "Plane-wave PAW DFT in VASP 6.6.1, at 520 eV, without spin–orbit coupling. rev-vdW-DF2 relaxed the crystal, with its cell and in its starting symmetry unless a mode at Γ proved clearly unstable, and the free molecule. r²SCAN-D4, r²SCAN+rVV10 and, in all but the dearest crystals, PBE0-D4 are single points on those structures. The compound is taken to stay this crystal and to evaporate whole: melting, other crystal forms, the loss of a ligand and decomposition weren't calculated, so a value doesn't show that it can be sublimed. Each molecule is in a cube that keeps it over 9 Å from its images, with a dipole correction. The crystal's k-mesh is 3×2×1 for its energies, in a primitive cell of 5.7×7.3×22.7 Å, and repeats over at least 10.5 Å for its relaxation. PBE0's exact exchange is cut off at 7 Å in both phases. No larger or smaller molecule was tried in the vapour. Its vibrations weren't calculated, so it has no vapour pressure, and the crystal's stability is untested.", "known_errors": ["In a check against measurements, rev-vdW-DF2 met our marks for enthalpies and temperatures, but missed our mark for changes between like compounds. They're mostly halides, carbonyls, cyclopentadienyls and β-diketonates, with no amide or alkoxide. Some vibrations, single points and gases' shapes were redone after its first scores.", "On 69 measured crystals the enthalpy's mean error was 13% in rev-vdW-DF2, 13% in r²SCAN-D4, 19% in r²SCAN+rVV10 and 11% in PBE0-D4, with biases of +8%, +3%, +17% and +3%. Part of that is the measurements', as two of one compound differ by 13% on average, in the 39 that have several. In rev-vdW-DF2 the change between 92 like pairs was off by 14 kJ/mol (81% of its mean size), with the right sign in 40 of the 53 changes of 10 kJ/mol or more.", "On 29, the kelvins at which a measured pressure is reached were off by 8%, 12%, 8% and 12%, in that order of methods, and the pressures by a mean 1.0, 1.6, 1.0 and 1.7 powers of ten. For the 16 metal-organics, hypothetical packings included, log10 of the calculated pressure over the measured one averaged +1.2, +1.9, +0.1 and +2.4, and 9 M(acac)3's entropies of sublimation were 12 to 20% too high, which r²SCAN+rVV10's high enthalpies offset.", "Hypothetical packings were off by 24% in 25 enthalpies and 15% in 6 temperatures, in rev-vdW-DF2. The worst temperature, ZrBr4's, was off by -44%.", "A second DFT program, our DFT code, repeated 44 early crystals' static energies on the same structures. It differed by a mean 1.5% in r²SCAN+rVV10, but was always lower in rev-vdW-DF2: by 4 to 7% for compounds with carbon, and by up to 18% for halides.", "In small crystals, 680 eV (six tested) or finer grids (five) moved the static energies by 0.6% at most. Another 3 Å on the least vacuum and the mesh's least repeat (eleven) moved them by up to 0.3%, or 2% in SbI3. A larger cell for the vibrations moved six crystals' entropies by up to 1.6%, and their lowest optical modes by up to 7%, but in 39 whose first cell had forces of over 0.04 eV/Å it moved the entropy by up to 6%, and in 17 of those a low mode by 10 to 58%. ", "For a random 30 early molecules of over 35 atoms, a longer search of the gas's shapes, from another seed, gained at most 0.6 kJ/mol (0.3% of the static energy). "], "spin": {"net_unpaired_electrons": "0", "about": "No other spin of the crystal's own molecule was calculated."}, "sublimation": [{"change": "Fe(C13H12O), crystal → Fe(C13H12O), gas", "static_energy_kJ_per_mol": {"rev-vdW-DF2": 113.3, "r²SCAN-D4": 105.8, "r²SCAN+rVV10": 121.4, "PBE0-D4": 101.8, "range": "19.6 kJ/mol, 18% of their mean size"}, "enthalpy_at_298_K_kJ_per_mol_guessed_as_2RT_less": {"rev-vdW-DF2": 108.4, "r²SCAN-D4": 100.8, "r²SCAN+rVV10": 116.4, "PBE0-D4": 96.8, "range": "19.6 kJ/mol, 19% of their mean size"}}], "parts_of_the_first_static_energy_kJ_per_mol": {"parting_the_rigid_molecules_in_rev-vdW-DF2": 115.3, "their_relaxing_in_the_gas_in_rev-vdW-DF2": -2.0, "the_D4_term_of_r²SCAN-D4": 57.7, "the_D4_term_of_PBE0-D4": 95.4}, "in_rev-vdW-DF2": {"mean_bonds_Å": {"measured": {"Fe–C": 2.043}, "relaxed_crystal": {"Fe–C": 2.034}, "gas": {"Fe–C": 2.032}}, "crystal": {"density_g_per_cm3": 1.682, "short_contacts_between_molecules_Å": {"C···H": 2.6, "O···H": 2.43, "C···C": 3.36, "Fe···C": 4.26}, "space_group": "P2_1/c", "hall_symbol": "-P 2ybc", "cell_Å_and_degrees": [5.743, 7.286, 22.692, 90.0, 93.108, 90.0], "fractional_sites": "Fe 0.1870 0.1259 0.6515; O 0.6172 0.4852 0.5947; C 0.4105 0.4447 0.6016; C 0.2318 0.4427 0.5497; C 0.2333 0.2492 0.5214; C 0.1035 0.2496 0.7289; C 0.3287 0.1654 0.7364; C 0.9408 0.9339 0.6281; C 0.1698 0.8550 0.6288; C 0.1052 0.3760 0.6806; C 0.4741 0.2412 0.6935; C 0.9340 0.0842 0.5870; C 0.3028 0.9558 0.5880; C 0.3374 0.3724 0.6584; C 0.1584 0.0996 0.5624; H 0.2810 0.5450 0.5169; H 0.0559 0.4740 0.5641; H 0.4111 0.2199 0.5077; H 0.1197 0.2499 0.4806; H 0.9540 0.2193 0.7547; H 0.3789 0.0593 0.7684; H 0.7989 0.8891 0.6546; H 0.2340 0.7416 0.6563; H 0.9571 0.4553 0.6624; H 0.6531 0.2023 0.6859; H 0.7885 0.1781 0.5781; H 0.4847 0.9313 0.5791"}, "gas": {"Fe(C13H12O)": {"search": "The learned potential OrbMol-v2 relaxed 8 shaken starts, with any groups turned, and no other isomer tried. DFT relaxed the shape that it has in the crystal's start, and the potential's lowest. They ended within 0.3 kJ/mol.", "ligand_atoms_at_bonding_distance": "Fe has 10 C", "dipole_D": 3.7, "structure_Å": "Fe 0.557 -0.227 -0.419; O -2.592 1.763 0.431; C -1.482 1.407 0.829; C -1.347 0.606 2.124; C -1.549 -0.891 1.782; C 1.918 1.269 -0.745; C 1.052 1.143 -1.879; C 1.519 -2.006 -0.153; C 0.507 -2.129 -1.160; C 1.112 1.508 0.413; C -0.293 1.327 -1.437; C 0.886 -1.577 1.059; C -0.749 -1.777 -0.565; C -0.272 1.546 -0.011; C -0.521 -1.423 0.811; H -2.127 0.941 2.824; H -0.359 0.753 2.589; H -2.555 -1.012 1.348; H -1.530 -1.486 2.711; H 3.002 1.176 -0.755; H 1.365 0.925 -2.897; H 2.583 -2.190 -0.288; H 0.665 -2.423 -2.195; H 1.478 1.636 1.430; H -1.196 1.259 -2.037; H 1.390 -1.365 2.000; H -1.714 -1.741 -1.070"}}}, "run_times": ["r²SCAN single point on a molecule, to choose its spin, in VASP (27 atoms): 54 s on 16 vCPUs (Intel Xeon).", "rev-vdW-DF2 relaxation of a crystal and its cell in VASP (108 atoms): 708 s on 16 vCPUs (AMD EPYC).", "single points on a crystal, up to r²SCAN+rVV10, in VASP (108 atoms): 437 s on 16 vCPUs (AMD EPYC).", "single points on a crystal, up to PBE0, in VASP (108 atoms): 5,823 s on 16 vCPUs (AMD EPYC).", "rev-vdW-DF2 single point on a molecule in its crystal's shape, in VASP (27 atoms): 86 s on 16 vCPUs (AMD EPYC).", "a search of a molecule's shapes, with the learned potential OrbMol-v2 (27 atoms): 28 s on 8 vCPUs (Intel Xeon).", "rev-vdW-DF2 relaxation of a molecule in VASP, 2 runs (27 atoms): 441 to 687 s each on 16 vCPUs (AMD EPYC).", "single points on a molecule, up to r²SCAN+rVV10, in VASP (27 atoms): 274 s on 16 vCPUs (AMD EPYC).", "single points on a molecule, up to PBE0, in VASP (27 atoms): 124 s on 16 vCPUs (AMD EPYC)."]}